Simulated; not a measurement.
{"formula": "Mn7V5O16", "space_group": "P2_1/c", "property": "refractive index and optical absorption", "method": {"name": "r²SCAN+U by independent particles, moved to HSE06's gap, without excitons, local fields, phonons or spin–orbit coupling", "program": "dft", "known_error": "We have no test on magnets, and in our tests on 54 other crystals with direct gaps over 1.2 eV, it missed the refractive index measured below the gap by 3% on average."}, "notes": ["HSE06 can hold up moments and open a false gap in a compound that is really a metal, as many with one d electron or a mixed valence are.", "The onsets share the error of HSE06's gap. In our tests on 44 magnetic insulators of 3d metals, HSE06 missed the measured gap, mostly an edge of absorption, by 0.7 eV on average, and was usually too wide.", "Coordinates of k are in the reciprocal axes of the conventional cell.", "The remaining notes are on the crystal's structure and ground state.", "The crystal's structure is within 0.1 Å of space group Pnnm.", "In our tests on oxides, the gap in r²SCAN with a U missed measured ones by 0.5 eV on average, and was about as often too wide as too narrow.", "r²SCAN+U can choose the wrong magnetic order, or give one to a crystal that really has none.", "With a U, an order of the d orbitals can distort a crystal far more than it really does."], "caution": "Some of these results are doubtful; see the notes after them.", "structure": {"cell": {"a": 5.964, "b": 11.833, "c": 10.667, "beta": 123.81}, "sites": [["Mn", "2a", 0, 0, 0], ["Mn", "4e", 0.0051, 0.2491, 0.0022], ["Mn", "4e", 0.3819, 0.6279, 0.8817], ["Mn", "4e", 0.3827, 0.1244, 0.8813], ["V", "2c", 0, 0, 0.5], ["V", "4e", 0.0091, 0.1246, 0.2544], ["V", "4e", 0.4935, 0.6243, 0.2454], ["O", "4e", 0.2022, 0.6223, 0.4841], ["O", "4e", 0.2091, 0.1315, 0.4843], ["O", "4e", 0.2278, 0.5082, 0.2302], ["O", "4e", 0.23, 0.6277, 0.0119], ["O", "4e", 0.2444, 0.1233, 0.0209], ["O", "4e", 0.2445, 0.7338, 0.248], ["O", "4e", 0.2545, 0.0122, 0.2516], ["O", "4e", 0.2537, 0.236, 0.2503]], "relaxed_in": "r²SCAN+U (U = 1.7 eV on Mn and 1 eV on V)", "starting_structure": "a calculated one from the Materials Project"}, "values": {"refractive_index_at_long_wavelengths": 2.3, "electronic_permittivity": 5.3, "refractive_index_at_589_nm": 2.59, "refractive_index_at_589_nm_by_polarisation": {"along b": 2.4, "at 20° from a": 2.69, "at 53° from c": 2.68}, "birefringence_at_long_wavelengths": 0.221, "birefringence_at_589_nm": 0.292, "abbe_number": null, "onset_of_direct_absorption_at_1_per_μm_eV": 1.76, "onset_above_band_gap_eV": 0.04, "onset_of_direct_absorption_at_10_per_μm_eV": 2.02, "direct_absorption_at_589_nm_per_μm": 13, "efficiency_of_an_ideal_solar_cell_0.5_μm_thick_by_direct_absorption_percent": 27.2}, "ground_state": {"method": "r²SCAN+U", "program": "dft", "energy_above_hull_meV_per_atom": 12, "magnetic_order": "antiferromagnetic"}, "notes_on_the_results": {"notes": ["Every transition is moved up by 1.17 eV, which makes the least direct gap 1.76 eV, as in HSE06. The band gap in HSE06 is 1.73 eV, and without phonons nothing is absorbed between the two.", "The transition across r²SCAN+U's least direct gap, at a point near k = (0.46, 0.17, −0.49), is weak: its Kane energy 2|p|²/m is 0.08 eV, as a mean over polarisations. No transition at that point up to 3.0 eV higher has a mean Kane energy of 1 eV.", "Some polarisation reaches 1 per μm at 1.76 eV, and at 1.92 eV all of them do, a spread of 0.16 eV. The first polarisation lies along b and the last nearly perpendicular to the ab plane, 90° apart.", "Up to 9 eV, the mean ε₂, smoothed by 0.1 eV, has peaks of 3.0 at 2.2 eV and 2.4 at 3.7 eV.", "Light of 589 nm lies above the direct gap, so the index there is the real part of a complex one, which we haven't tested and which can change fast with the wavelength. The mean index doesn't rise from 656 nm to 486, where it is 2.67 and 2.15, so it has no Abbe number.", "Sunlight (AM1.5G) offers 21.8 mA/cm² above the band gap of 1.73 eV, of which a film 500 nm thick on a mirror, with no reflection at its front, absorbs 20.7. With only the radiative loss of a perfect absorber with that gap, a film's efficiency would be 27.2%. That is as uncertain as the absorption near the edge.", "The shift exceeds the gap that it corrects, so the strength of the absorption near the edge is uncertain. Where that absorption is strong, the index is uncertain too, even at long wavelengths. In a magnet one shift for all transitions is crude, and those within an ion's own shell, which colour many such crystals, are missing.", "The remaining notes are on the crystal's structure and ground state.", "The crystal's relaxation began in space group Pnnm with 56 atoms in the primitive cell, and didn't keep that symmetry.", "Against the structure on which the magnetic orders were first compared, the lowest one's relaxation shifts atoms by up to 0.08 Å."]}, "run_times": {"this_property": ["HSE06 single point with band energies (56 atoms, 12 k-points, bands at 5 k-points, spin-polarised): 4.2 min on 32 vCPUs (Intel Xeon).", "r²SCAN+U single point with independent-particle optics (56 atoms, 80 k-points, 40-point k-mesh for the optics, 531 bands, k·p interpolation between the k-points, spin-polarised): 5.1 min on 16 vCPUs (AMD EPYC).", "r²SCAN+U single point with independent-particle optics (56 atoms, 80 k-points, 1 k-point for the optics, 189 empty bands, spin-polarised): 26 min on 16 vCPUs (Intel Xeon).", "Together these used 11 vCPU-hours."]}}